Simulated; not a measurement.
{"series": "CH3* → CH2* + H* on Rh(111)", "what_changes": "the layer that covers the face", "about": "These values are gathered from the members' own records, and the series may have further members that aren't given here. A pair of members is compared in the methods that have both. The methods disagree on it if two put it in opposite orders, each by more than any stated margin, and it's otherwise too close to tell if one is within that margin. Signs are counted likewise. A percentage is null where the mean size is within the margin. Agreement between methods doesn't show that they're right.", "quantities": [{"quantity": "the top above the reactants, in eV", "methods_and_checks": ["Plane-wave PAW DFT. rev-vdW-DF2 made the structures and vibrations, from starts that learned potentials proposed, and r²SCAN+rVV10, optB88-vdW and RPBE are single points on those structures. optB88-vdW is close kin to rev-vdW-DF2, so their agreement shows little. RPBE has no dispersion, so it binds large fragments too weakly, to the slab and to each other. A star marks what is adsorbed. Energies are electronic, with no zero-point energy unless they say so. PET-MAD ran with D3 dispersion. A covered cell keeps its whole layer, and no barrier to getting through that is counted. Against 15 barriers of small molecules on Ru, Rh, Ir and NiAl, derived from measurements (three are those of functionals that match molecular beams, one of them RPBE), the mean absolute error was 0.41 eV (46% of the mean size) in rev-vdW-DF2, 0.50 (55%) in r²SCAN+rVV10, 0.35 (39%) in optB88-vdW and 0.16 (18%) in RPBE. On average rev-vdW-DF2 put the 7 from the gas 0.56 eV (77%) too low, the 5 splittings on the surface 0.29 eV (31%) too low and the 3 recombinations 0.28 eV (22%) too high. In rev-vdW-DF2, 29 differences between them of over 0.2 eV (0.87 on average) were 58% off, and 86% had the right sign. So rev-vdW-DF2 missed our pass mark (0.2 eV and 25%, with differences under 50% off and 85% right in sign). RPBE met it. Trends between faces are barely tested. No measured case had a halogen, a precursor or a large ligand, or was on Mo or a silicide. That check is of clean faces. Among spectators only two values were checked, water's binding among O on Ru and CO's barrier to burning among O on Rh (with 0.44 of a layer, against the measured 0.5), and the mean absolute error was 0.18 eV (20% of the mean size) in rev-vdW-DF2, 0.33 (37%) in r²SCAN+rVV10, 0.18 (21%) in optB88-vdW and 0.27 (30%) in RPBE. These are too few for a pass."], "members": [{"member": "none", "rev-vdW-DF2": 0.41, "r²SCAN+rVV10": 0.41, "optB88-vdW": 0.46, "RPBE": 0.44}, {"member": "CH3*, 6 in the cell, or 6.0 a nm²", "note": "Its own record lists doubts.", "rev-vdW-DF2": 0.41, "r²SCAN+rVV10": 0.5, "optB88-vdW": 0.27, "RPBE": 0.23}, {"member": "CH3*, 8 in the cell, or 7.9 a nm²", "note": "Its own record lists doubts. ", "rev-vdW-DF2": 0.44, "r²SCAN+rVV10": 0.43, "optB88-vdW": 0.53, "RPBE": 0.49}], "agreement": {"margin": 0.05, "all methods but RPBE": {"on_each_member's_sign": {"agree": 3, "disagree": 0}, "on_each_pair's_order": {"agree": 0, "disagree": 2, "too_close_to_tell": 1}}, "all methods": {"on_each_member's_sign": {"agree": 3, "disagree": 0}, "on_each_pair's_order": {"agree": 0, "disagree": 2, "too_close_to_tell": 1}}, "r²SCAN+rVV10 against rev-vdW-DF2": {"on_each_member's_sign": {"agree": 3, "disagree": 0}, "on_each_pair's_order": {"agree": 0, "disagree": 0, "too_close_to_tell": 3}, "mean_difference": 0.0267, "mean_absolute_difference_as_percent_of_the_mean_size": 7.9, "mean_absolute_difference_in_changes_between_members_as_percent_of_their_mean_size": null}, "optB88-vdW against rev-vdW-DF2": {"on_each_member's_sign": {"agree": 3, "disagree": 0}, "on_each_pair's_order": {"agree": 0, "disagree": 0, "too_close_to_tell": 3}, "mean_difference": 0.0, "mean_absolute_difference_as_percent_of_the_mean_size": 22.2, "mean_absolute_difference_in_changes_between_members_as_percent_of_their_mean_size": null}, "RPBE against rev-vdW-DF2": {"on_each_member's_sign": {"agree": 3, "disagree": 0}, "on_each_pair's_order": {"agree": 0, "disagree": 0, "too_close_to_tell": 3}, "mean_difference": -0.0333, "mean_absolute_difference_as_percent_of_the_mean_size": 20.6, "mean_absolute_difference_in_changes_between_members_as_percent_of_their_mean_size": null}}}]}